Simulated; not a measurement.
{"formula": "CeMg2H7", "space_group": "P4_12_12", "property": "a calculation that gave no result", "of": {"calculation": "the electrons' response", "settings": {"functional": "hse06"}}, "method": {"name": "the electrons' response in HSE06, for the crystal as relaxed in r²SCAN", "program": "dft"}, "notes": ["The remaining notes are on the crystal's structure and ground state.", "r²SCAN leaves the 4f electron of trivalent Ce at the Fermi level, which can make an insulator a metal. A partly filled 4f shell has several states in r²SCAN, and a calculation can end in one that is up to 0.1 eV per atom above the lowest.", "Beside the open 4f shell of trivalent Ce, Eu or Yb, the gap in r²SCAN usually opens at the 4f levels, and was 4 to 8 times too narrow in our tests on five oxides.", "r²SCAN can choose the wrong magnetic order, or give one to a crystal that really has none."], "caution": "The crystal's structure or ground state is in some doubt; see the notes after the results.", "structure": {"cell": {"a": 6.28, "c": 9.435}, "sites": [["Ce", "4a", 0.2277, 0.2277, 0], ["Mg", "8b", 0.025, 0.7372, 0.9004], ["H", "4a", 0.7413, 0.7413, 0], ["H", "8b", 0.0352, 0.9657, 0.3793], ["H", "8b", 0.0626, 0.4285, 0.8231], ["H", "8b", 0.1614, 0.6961, 0.5046]], "relaxed_in": "r²SCAN", "starting_structure": "a calculated one from the Materials Project"}, "ground_state": {"method": "r²SCAN", "program": "dft", "energy_above_hull_meV_per_atom": 4, "magnetic_order": "ferromagnetic", "kind_of_order_is_decided_in_this_method": false}, "notes_on_the_results": {"notes": ["The electrons, or their response, did not reach self-consistency.", "The remaining notes are on the crystal's structure and ground state.", "The magnetic order is undecided, since the lowest states are too close to rank with confidence.", "The gap depends on the order: in r²SCAN and on the same k-points, another state, with opposed spins and no net moment, has a gap that is 0.08 eV wider."]}, "run_times": {"this_calculation": ["HSE06 single point (40 atoms, 36 k-points, spin-polarised): 11 min on 16 vCPUs (AMD EPYC).", "HSE06 DFPT permittivity and Born charges with their ground state, stopped by an error, 2 runs (40 atoms, 36 k-points, spin-polarised): 22 to 26 min each on 32 vCPUs (AMD EPYC).", "Together these used 29 vCPU-hours."]}}